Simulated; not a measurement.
{"formula": "Rb2PtH6", "space_group": "Fm-3m", "property": "infrared spectrum", "method": {"name": "r²SCAN, from the harmonic vibrations at Γ and the Born charges", "program": "dft", "known_error": "In our tests of r²SCAN on 200 measured infrared and Raman lines of 41 crystals, half of the frequencies were within 1.6% and nine in ten within 7%, soft ones worst, but no intensity was compared with a measurement."}, "notes": ["By symmetry, the optical modes are A1g + Eg + 2T2g, seen in Raman spectra alone; 3T1u, seen in infrared spectra alone; and T1g + T2u, seen in neither.", "Only a few kinds of bond are examined in naming a mode's motion, so it may also stretch others.", "The lines are at their harmonic, transverse frequencies. Stability away from Γ wasn't calculated. Intensities are areas, averaged over directions and for a mole of the formula as it's written. A relative one has the largest as 100, and is null where symmetry forbids the line. Only the main shares of the kinetic energy are given.", "The values leave out spin–orbit coupling.", "The remaining notes are on the crystal's structure and ground state.", "The gap in r²SCAN is typically 20 to 30% too narrow, by our tests.", "With spin–orbit coupling a gap in r²SCAN is usually too narrow, so it needn't be nearer the real one than the gap without."], "structure": {"cell": {"a": 8.505}, "sites": [["Rb", "8c", 0.25, 0.25, 0.25], ["Pt", "4a", 0, 0, 0], ["H", "24e", 0.193, 0, 0]], "relaxed_in": "r²SCAN", "starting_structure": "a calculated one from the Materials Project"}, "values": {"infrared_active_lines": 3, "strongest_line_cm-1": 1726, "its_intensity_km_per_mol": 5715, "total_intensity_km_per_mol": 5980, "highest_polar_longitudinal_frequency_cm-1": 1794, "lines": [{"frequency_cm-1": 78, "symmetry": "T2g", "relative_intensity": null, "raman_active": true, "kinetic_energy": "Rb 100%"}, {"frequency_cm-1": 87, "symmetry": "T1u", "relative_intensity": 3, "raman_active": false, "kinetic_energy": "Rb 54%, Pt 45%"}, {"frequency_cm-1": 359, "symmetry": "T1g", "relative_intensity": null, "raman_active": false, "kinetic_energy": "H 100%", "motion": "turns PtH₆ groups"}, {"frequency_cm-1": 815, "symmetry": "T2g", "relative_intensity": null, "raman_active": true, "kinetic_energy": "H 100%", "motion": "bends PtH₆ groups"}, {"frequency_cm-1": 842, "symmetry": "T2u", "relative_intensity": null, "raman_active": false, "kinetic_energy": "H 100%", "motion": "bends PtH₆ groups"}, {"frequency_cm-1": 892, "symmetry": "T1u", "relative_intensity": 2, "raman_active": false, "kinetic_energy": "H 99%", "motion": "bends PtH₆ groups"}, {"frequency_cm-1": 1726, "symmetry": "T1u", "relative_intensity": 100, "raman_active": false, "kinetic_energy": "H 99%", "motion": "stretches Pt–H antisymmetrically"}, {"frequency_cm-1": 2124, "symmetry": "Eg", "relative_intensity": null, "raman_active": true, "kinetic_energy": "H 100%", "motion": "stretches Pt–H antisymmetrically"}, {"frequency_cm-1": 2130, "symmetry": "A1g", "relative_intensity": null, "raman_active": true, "kinetic_energy": "H 100%", "motion": "stretches Pt–H symmetrically"}]}, "ground_state": {"method": "r²SCAN", "program": "dft", "energy_above_hull_meV_per_atom": 0, "magnetic_order": "none"}, "notes_on_the_results": {"notes": ["The Born charges, as means over directions and each element's atoms, are 1.10 for Rb, −0.43 for Pt and −0.30 for H. A line's dipole needn't follow from the mean Born charges, since their principal values run from −1.00 to 0.06 for H. A flat surface's strongest phonon polariton, at which the permittivity is −1, lies at 1776 cm⁻¹."]}, "run_times": {"this_property": ["r²SCAN DFPT Γ-point phonons, permittivity and Born charges with their ground state (9 atoms, 4×4×4 k-mesh, further k-points of its own for the field's response): 35 s on 4 vCPUs (Intel Xeon)."]}}